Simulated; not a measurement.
{"formula": "C8H10FNO4", "space_group": "C2", "property": "electric field gradients and quadrupole couplings", "method": {"name": "r²SCAN+rVV10", "program": "dft", "known_error": "In our tests on 74 crystals, 83 quadrupole couplings of various elements lay typically 10% from the measured ones, and within 25% four times in five, though small ones can be far off."}, "notes": ["The gradients are for atoms at rest. Vzz is the tensor's principal value of largest size. A coupling is the size of eQVzz/h, for the isotope's tabulated quadrupole moment Q (Stone, IAEA, INDC(NDS)-0833, 2021). A site's number counts its element's sites in the structure's order.", "Our tests had no ²H, and no ¹⁴N in a molecule. Where water or a CH₃, NH₃ or NH₄ group turns, a measured coupling is an average, and can be far smaller.", "The remaining notes are on the crystal's structure and ground state.", "In a crystal of molecules, the gap in r²SCAN+rVV10 was typically 35 to 45% narrower than by G₀W₀ in our tests."], "caution": "Some of these results are doubtful; see the notes after them.", "structure": {"cell": {"a": 19.746, "b": 5.695, "c": 7.283, "beta": 96.31}, "sites": [["C", "4c", 0.0085, 0, 0.2642], ["C", "4c", 0.0801, 0.9226, 0.2699], ["C", "4c", 0.089, 0.702, 0.1565], ["C", "4c", 0.0985, 0.6899, 0.362], ["C", "4c", 0.1574, 0.6722, 0.083], ["C", "4c", 0.1588, 0.4213, 0.0011], ["C", "4c", 0.1732, 0.6498, 0.4171], ["C", "4c", 0.2096, 0.7186, 0.2509], ["H", "4c", 0.0484, 0.2732, 0.7808], ["H", "4c", 0.0442, 0.6286, 0.0789], ["H", "4c", 0.0609, 0.6078, 0.4381], ["H", "4c", 0.118, 0.0605, 0.2714], ["H", "4c", 0.1237, 0.8362, 0.832], ["H", "4c", 0.1714, 1.0115, 0.9849], ["H", "4c", 0.1826, 0.4673, 0.4583], ["H", "4c", 0.2091, 0.8024, 0.8711], ["H", "4c", 0.221, 0.9062, 0.261], ["H", "4c", 0.2574, 0.6255, 0.2474], ["O", "4c", 0.0008, 0.2292, 0.2394], ["O", "4c", 0.0385, 0.863, 0.7243], ["O", "4c", 0.125, 0.3898, 0.8478], ["O", "4c", 0.1926, 0.2682, 0.0967], ["N", "4c", 0.1655, 0.8407, 0.9307], ["F", "4c", 0.1985, 0.7874, 0.5702]], "relaxed_in": "r²SCAN+rVV10", "starting_structure": "a measured one from the Crystallography Open Database"}, "values": {"sites": {"C1": {"Vzz_1e21_V_per_m2": 3.71, "asymmetry": 0.84}, "C2": {"Vzz_1e21_V_per_m2": 1.89, "asymmetry": 0.3}, "C3": {"Vzz_1e21_V_per_m2": 2.12, "asymmetry": 0.21}, "C4": {"Vzz_1e21_V_per_m2": 2.02, "asymmetry": 0.23}, "C5": {"Vzz_1e21_V_per_m2": 2.97, "asymmetry": 0.16}, "C6": {"Vzz_1e21_V_per_m2": 3.71, "asymmetry": 0.16}, "C7": {"Vzz_1e21_V_per_m2": 5.47, "asymmetry": 0.27}, "C8": {"Vzz_1e21_V_per_m2": -1.03, "asymmetry": 0.88}, "H1": {"Vzz_1e21_V_per_m2": 2.82, "asymmetry": 0.1, "isotope": "2H", "quadrupole_coupling_size_MHz": 0.195, "highest_NQR_line_MHz": 0.151}, "H2": {"Vzz_1e21_V_per_m2": 2.94, "asymmetry": 0.08, "isotope": "2H", "quadrupole_coupling_size_MHz": 0.203, "highest_NQR_line_MHz": 0.156}, "H3": {"Vzz_1e21_V_per_m2": 2.89, "asymmetry": 0.07, "isotope": "2H", "quadrupole_coupling_size_MHz": 0.199, "highest_NQR_line_MHz": 0.153}, "H4": {"Vzz_1e21_V_per_m2": 2.78, "asymmetry": 0.1, "isotope": "2H", "quadrupole_coupling_size_MHz": 0.192, "highest_NQR_line_MHz": 0.149}, "H5": {"Vzz_1e21_V_per_m2": 2.64, "asymmetry": 0.06, "isotope": "2H", "quadrupole_coupling_size_MHz": 0.183, "highest_NQR_line_MHz": 0.14}, "H6": {"Vzz_1e21_V_per_m2": 2.11, "asymmetry": 0.05, "isotope": "2H", "quadrupole_coupling_size_MHz": 0.146, "highest_NQR_line_MHz": 0.111}, "H7": {"Vzz_1e21_V_per_m2": 2.66, "asymmetry": 0.08, "isotope": "2H", "quadrupole_coupling_size_MHz": 0.184, "highest_NQR_line_MHz": 0.141}, "H8": {"Vzz_1e21_V_per_m2": 2.87, "asymmetry": 0.07, "isotope": "2H", "quadrupole_coupling_size_MHz": 0.199, "highest_NQR_line_MHz": 0.153}, "H9": {"Vzz_1e21_V_per_m2": 2.65, "asymmetry": 0.03, "isotope": "2H", "quadrupole_coupling_size_MHz": 0.183, "highest_NQR_line_MHz": 0.139}, "H10": {"Vzz_1e21_V_per_m2": 2.88, "asymmetry": 0.04, "isotope": "2H", "quadrupole_coupling_size_MHz": 0.199, "highest_NQR_line_MHz": 0.151}, "O1": {"Vzz_1e21_V_per_m2": 13.0, "asymmetry": 0.24, "isotope": "17O", "quadrupole_coupling_size_MHz": 8.05, "highest_NQR_line_MHz": 2.39}, "O2": {"Vzz_1e21_V_per_m2": -13.8, "asymmetry": 0.25, "isotope": "17O", "quadrupole_coupling_size_MHz": 8.56, "highest_NQR_line_MHz": 2.54}, "O3": {"Vzz_1e21_V_per_m2": -14.0, "asymmetry": 0.41, "isotope": "17O", "quadrupole_coupling_size_MHz": 8.64, "highest_NQR_line_MHz": 2.51}, "O4": {"Vzz_1e21_V_per_m2": -12.4, "asymmetry": 0.53, "isotope": "17O", "quadrupole_coupling_size_MHz": 7.65, "highest_NQR_line_MHz": 2.19}, "N": {"Vzz_1e21_V_per_m2": 2.68, "asymmetry": 0.48, "Vzz_axis": "towards a neighbouring C", "isotope": "14N", "quadrupole_coupling_size_MHz": 1.33, "highest_NQR_line_MHz": 1.15}, "F": {"Vzz_1e21_V_per_m2": 27.6, "asymmetry": 0.01}}}, "ground_state": {"method": "r²SCAN+rVV10", "program": "dft", "energy_above_hull_meV_per_atom": 206, "magnetic_order": "none"}, "notes_on_the_results": {"notes": ["By Löwdin's projections, N's p orbital along the axis of Vzz holds 1.26 electrons, and the two across it 1.42 each on average. These counts move charge from anions to cations, so they compare only between sites with like neighbours, and to about 0.03 electron. In our tests an imbalance of under 0.2 electron followed the gradient poorly.", "Where the asymmetry is near 1, Vzz's sign and axis say little."]}, "run_times": {"this_property": ["r²SCAN+rVV10 single point with electric field gradients (48 atoms, 135 k-points): 22 s on 16 vCPUs (AMD EPYC).", "r²SCAN+rVV10 single point (48 atoms, 135 k-points): 48 s on 16 vCPUs (AMD EPYC).", "Together these used 19 vCPU-minutes."]}}